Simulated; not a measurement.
{"formula": "La2CrIr3As4", "space_group": "P-4m2", "property": "magnetic ground state among collinear orders", "method": {"name": "r²SCAN", "program": "dft", "known_error": "On metals of V to Ni other than oxides and halides in our tests, it told rightly whether a magnet has a net moment or is an antiferromagnet in 82 of 96, made strong magnets' net moments 14% too large on average, and gave moments to 13 of 22 that have no magnetic order. Its competing phases and elements may have used any of our builds. Put on one zero, their energies agreed within 0.13 meV per atom in nine of ten, but about one magnetic run in fifty ended in another state."}, "notes": ["The moments are spins alone, and a site's is that within a sphere whose radius is about 0.4 of its atom's shortest bond.", "A label such as Ir1 counts that element's sites, in the structure's order.", "The values with spin–orbit coupling rest on a further run, with no atom moved and the spins started along c. All the others leave it out.", "r²SCAN puts the magnetic metals Cr, Fe and Co too low in energy beside many of their compounds, so one that has been made can seem unstable, most of all where that element is among its competing phases.", "Plain r²SCAN's moments in the antiferromagnetic metals that we tested were about right where the measured ones are large, but 1 to 2 μB too high where those are about 2 μB or less. Plain r²SCAN also gives moments, small or large, to many metals that have no magnetic order."], "caution": "Some of these results are doubtful; see the notes after them.", "structure": {"cell": {"a": 4.339, "c": 10.087}, "sites": [["La", "2g", 0, 0.5, 0.2588], ["Cr", "1a", 0, 0, 0], ["Ir", "1b", 0.5, 0.5, 0], ["Ir", "2g", 0, 0.5, 0.6137], ["As", "1c", 0.5, 0.5, 0.5], ["As", "1d", 0, 0, 0.5], ["As", "2g", 0, 0.5, 0.862]], "relaxed_in": "r²SCAN", "starting_structure": "a calculated one from the Alexandria database"}, "values": {"magnetic_order": "antiferromagnetic", "kind_of_order_is_decided_in_this_method": true, "net_moment_μB_per_formula_unit": 0.0, "site_moments_μB": {"La": [0.03, -0.03], "Cr": [3.15, -3.15], "Ir1": [0.28, -0.28], "As3": [0.09, -0.09]}, "with_spin_orbit": {"sizes_of_spin_moments_μB": {"Cr": 3.16, "Ir": {"from": 0.03, "to": 0.27}}}, "without_it_on_the_same_k_points": {"sizes_of_spin_moments_μB": {"Cr": 3.15, "Ir": {"from": 0.03, "to": 0.28}}}, "list_of_orders": [{"order": "spins opposed in none of the Cr–Cr pairs at 4.34 Å and half at 10.09 Å", "energy_meV_per_magnetic_atom": -4.5}, {"order": "the ground state's order (spins opposed in none of the Cr–Cr pairs at 4.34 Å and all at 10.09 Å)", "energy_meV_per_magnetic_atom": -2.3}, {"order": "parallel spins", "energy_meV_per_magnetic_atom": 0}, {"order": "spins opposed in 1/4 of the Cr–Cr pairs at 4.34 Å and all at 10.09 Å", "energy_meV_per_magnetic_atom": 6.8}, {"order": "spins opposed in all of the Cr–Cr pairs at 4.34 Å and none at 10.09 Å", "energy_meV_per_magnetic_atom": 155}]}, "ground_state": {"method": "r²SCAN", "program": "dft", "energy_above_hull_meV_per_atom": 82}, "notes_on_the_results": {"notes": ["By their coarse meshes of k-points, the list's energies can be several meV off.", "Spins are parallel out to 9.70 Å, and opposed in all of the Cr–Cr pairs at 10.09 Å and in all at 10.98 Å. The spins form alternating (001) layers, 10.1 Å apart.", "This is the lowest state found from eight collinear starts. The list's distances and energies, per Cr, are from rougher runs with fewer k-points, on the structure relaxed from parallel spins. With the full k-points, and relaxed only where that promised a gain, this state lies 8.3 meV per Cr below parallel spins. Relaxing this order promised next to no gain, so its structure is the one to which the parallel start relaxed. The order that is lowest in the list ends 2.7 meV per Cr above this one. The list leaves out further states, from +32 up."]}}